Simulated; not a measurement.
{"fragment": "MoCl4", "formula": "MoCl4", "covered_by": "H*, 6 in the cell, or 5.3 a nm²", "face": "Mo(110)", "about": "Part of a network of reactions for the thermal atomic layer deposition of Mo on itself. The slab was cut from the crystal at rev-vdW-DF2's lattice (a = 3.149 Å), and is 6.7 Å thick, with its lowest 50% of atoms held. In rev-vdW-DF2's tests of this slab with Cl, CO and an adatom, a finer k-mesh than the energies' moved an energy of adsorption by up to 0.03 eV (1.5%), a wider cell (where the site was the same) by 0.02 eV (0.8%), and more held layers by 0.02 eV (0.9%), where the percentages are of those energies' mean size. ", "method": "Plane-wave PAW DFT in our DFT code. rev-vdW-DF2 made the structures and vibrations, from starts that learned potentials proposed, and r²SCAN+rVV10, optB88-vdW and RPBE are single points on those structures. optB88-vdW is close kin to rev-vdW-DF2, so their agreement shows little. RPBE has no dispersion, so it binds large fragments too weakly, to the slab and to each other. A star marks what is adsorbed. Energies are electronic, with no zero-point energy unless they say so. PET-MAD ran with D3 dispersion. The slab is Mo64, with its lowest 32 atoms held, in a cell of 1.12 nm² by 22.5 Å, with a dipole correction. Its k-mesh is 2×2 shifted for structures and 3×3 for energies, which are extrapolated from a Gaussian smearing of 0.2 eV. Each energy had a search for lower electronic states. rev-vdW-DF2's also tested for a magnet, and the other methods have spin only where it found one. In a bond or a structure the slab's atoms are marked (s) and the layer's (l), and z is from the slab's highest atom under the layer alone. Atoms count as bonded within 1.22 times the sum of their covalent radii plus 0.1 Å, and hollows of different stacking aren't told apart. Wavenumbers are with the slab held still, so by the reduced mass the stretch of a bond to one of its atoms is too low, by up to about half where that atom is much the lighter. The layer is held still too, so the stretch of a heavy atom's bond to one of its light atoms can be several times too low. The layer's copies are spectators, and whatever the equation names is added to them. Every structure has that same count, which stay whole on the slab but are arranged anew, and its energy is taken against the layer alone, as its own search arranged it, which needn't be the lowest way. What is added can squeeze the spectators into the rest of a small cell, which can cost more than on a wide face at this coverage. Only a metal atom that is added, bare or in a complex, may bond to spectators, and not if one of its ligands is their like. Any other bond to one counts as another species, and so as another step. Whether such a layer would form, or last at a process's temperature, isn't tested here.", "the_layer_alone_in_rev-vdW-DF2": {"copies_by_their_bonds": {"H to 3 Mo": 6}}, "known_errors": ["Against 9 binding energies of H, O and small molecules on Ru, Rh and Ir, derived from measurements, the mean absolute error was 0.33 eV (29% of the mean size) in rev-vdW-DF2, 0.49 (43%) in r²SCAN+rVV10, 0.33 (29%) in optB88-vdW and 0.29 (25%) in RPBE. In rev-vdW-DF2, all of them were too strong. RPBE's error is mostly that of NH₃ and two alkanes, which it binds too weakly or not at all. In rev-vdW-DF2, 7 differences between them of over 0.2 eV (0.61 on average) were 25% off, and 100% had the right sign. So rev-vdW-DF2 missed our pass mark (0.2 eV and 25%, with differences under 50% off and 85% right in sign). Trends between faces are barely tested. No measured case had a halogen, a precursor or a large ligand, or was on Mo or a compound.", "In all 26 whole reactions that were checked against tabulated enthalpies (of metal halides, carbonyls and RuO₄), all four methods put the way from the gaseous precursor to the film too far uphill, by a mean 1.6 to 1.9 eV a molecule (47% to 57% of the mean size). Their spread doesn't show this error, and how it's shared among the steps is unknown.", "That check is of clean faces. Among spectators only two values were checked, water's binding among O on Ru and CO's barrier to burning among O on Rh (with 0.44 of a layer, against the measured 0.5), and the mean absolute error was 0.18 eV (20% of the mean size) in rev-vdW-DF2, 0.33 (37%) in r²SCAN+rVV10, 0.18 (21%) in optB88-vdW and 0.27 (30%) in RPBE. These are too few for a pass.", "A lower arrangement may exist. A fragment that is no step's reactant has seldom had such a start.", "Of 161 random states and tops on covered faces, a search twice as long from another seed found one lower by over 0.1 eV for 29 (18%), by 1.12 eV at most, and only a higher one for 25. It found one for 1 of the 2 that had none.", "In 14 random cases with no spin in the narrower cells, VASP's r²SCAN+rVV10 gave the saddles' heights over their two ends within 0.008 eV of this program's on average (1.0% of their mean size), and 0.04 eV at worst."], "search": "The learned potential PET-MAD relaxed 56 starts, and then 32 changes to the lowest. The starts brought the free molecule down onto the layer or into a hole in it, or took its poses from the clean face, so a lower form may lie behind a barrier. Some were set aside, as it broke up (19 starts). Another learned potential relaxed the lowest again. DFT relaxed 5 of the proposed structures.", "reaction": "MoCl4(g) → MoCl4*", "its_energy_eV": {"covered": {"rev-vdW-DF2": -5.72, "r²SCAN+rVV10": -5.87, "optB88-vdW": -5.63, "RPBE": -3.55, "range": "2.32 eV, 45% of their mean size (0.24 eV without RPBE)", "signs": "agree"}, "clean": {"rev-vdW-DF2": -5.74, "r²SCAN+rVV10": -5.91, "optB88-vdW": -5.64, "RPBE": -3.59}}, "rise_from_the_clean_face_eV": {"rev-vdW-DF2": 0.02, "r²SCAN+rVV10": 0.04, "optB88-vdW": 0.01, "RPBE": 0.04, "range": "0.03 eV, of values near zero (0.03 eV without RPBE)", "signs": "too near zero to tell"}, "in_rev-vdW-DF2": {"bonded": "Mo to 4 Mo; Cl to 1 Mo (×2); Cl to 2 Mo; Cl to 3 Mo", "bonded_on_the_clean_face": "Mo to 4 Mo; Cl to 1 Mo (×2); Cl to 3 Mo (×2)", "bonds_to_the_slab_Å": {"Mo1–Mo(s)": [2.44, 2.52, 3.19, 3.36], "Cl2–Mo(s)": [2.51], "Cl3–Mo(s)": [2.57, 2.65], "Cl4–Mo(s)": [2.51, 2.75, 2.83], "Cl5–Mo(s)": [2.48]}, "own_bonds_Å": {"Mo1–Cl2": 2.46, "Mo1–Cl3": 2.56, "Mo1–Cl4": 2.57, "Mo1–Cl5": 2.43}, "bader_charge_e": -1.5, "bader_charges_e": {"Mo1": 0.81, "Cl2": -0.58, "Cl3": -0.58, "Cl4": -0.58, "Cl5": -0.57}, "work_function_eV": {"the_layer_alone": 4.86, "with_it": 4.73}, "wavenumbers_cm-1": "49 61 72 96 109 142 159 181 183 197 209 236 253 261 295", "to_the_nearest_spectators_Å": ["Cl4–H(l) 3.19", "Cl2–H(l) 3.39", "Cl4–H(l) 3.44"], "structure_Å": "Mo1 0.00 0.00 2.04; Cl2 -2.06 -1.22 2.58; Cl3 -1.14 2.28 2.25; Cl4 1.49 -2.09 2.10; Cl5 2.04 1.21 2.55; Mo(s) 2.22 1.18 0.08; Mo(s) -2.33 -1.43 0.09; Mo(s) 0.34 -1.40 -0.02; Mo(s) -0.55 1.20 -0.01; Mo(s) -1.48 3.71 0.05; Mo(s) 3.08 -1.44 -0.03; Mo(s) 1.30 -4.01 0.03; H(l) 2.62 -4.91 1.11; H(l) -4.73 0.24 1.08; H(l) -0.19 -4.91 1.05"}, "doubts": ["Some of these results are doubtful; see the notes after them."], "notes_on_the_results": {"doubts": ["On PET-MAD 19 of 56 starts of MoCl4* broke up, so it may split where it reaches the slab, as most of those starts put it in a ready hole in the layer. Its state is only the lowest that stayed whole.", "In rev-vdW-DF2 4 of 5 starts of MoCl4* on the clean face didn't stay as they were. The lowest of those became MoCl2* + 2 Cl*, 0.98 eV below the given state, which may be short-lived.", "On PET-MAD 63 of 64 starts of MoCl4* on the clean face broke up, so it may split as it lands. Its state is only the lowest that stayed whole."]}, "run_times": ["a search for a fragment's layers with the learned potential PET-MAD (90 atoms): 822 s on 16 vCPUs (AMD EPYC).", "anneals by molecular dynamics, and relaxations with a learned potential, and not DFT (70 atoms): 67 s on one shared H100.", "relaxations with a learned potential, and not DFT, 2 runs (70 to 75 atoms): 1 s each on one shared H100.", "rev-vdW-DF2 relaxation of a slab in our DFT code, 9 runs (70 to 75 atoms): 33 to 345 s each on 16 vCPUs (AMD EPYC, Intel Xeon).", "rev-vdW-DF2 single point on a slab in our DFT code, with a search for lower electronic states, 6 runs (70 to 75 atoms): 23 to 650 s each on 16 vCPUs (AMD EPYC, Intel Xeon).", "a search for a fragment's poses with the learned potential PET-MAD (69 atoms): 373 s on 16 vCPUs (AMD EPYC).", "a search for a fragment's poses among spectators with the learned potential PET-MAD (75 atoms): 437 s on 16 vCPUs (AMD EPYC).", "r²SCAN+rVV10 single point on a slab in our DFT code, with a search for lower electronic states, 4 runs (70 to 75 atoms): 101 to 815 s each on 16 vCPUs (AMD EPYC, Intel Xeon).", "optB88-vdW single point on a slab in our DFT code, with a search for lower electronic states, 4 runs (70 to 75 atoms): 37 to 491 s each on 16 vCPUs (AMD EPYC, Intel Xeon).", "RPBE single point on a slab in our DFT code, with a search for lower electronic states, 4 runs (70 to 75 atoms): 39 to 266 s each on 16 vCPUs (AMD EPYC, Intel Xeon).", "rev-vdW-DF2 force constants of an adsorbate by finite differences in our DFT code (75 atoms): 523 s on 16 vCPUs (AMD EPYC).", "rev-vdW-DF2 relaxation with a molecule's height held in our DFT code, with the learned potential PET-MAD choosing the steps, 2 runs (75 atoms): 230 to 1,131 s each on 16 vCPUs (AMD EPYC, Intel Xeon)."]}